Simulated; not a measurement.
{"formula": "PbCuScSeS2", "space_group": "Cmcm", "property": "spin–orbit splittings at the band edges", "method": {"name": "r²SCAN with spin–orbit coupling", "program": "dft", "known_error": "In our tests on 11 semiconductors with no atom heavier than tellurium, r²SCAN's split-off energies were typically 5% under the measured ones (in Carrier and Wei, arXiv:cond-mat/0403409), while its gaps are usually too narrow, and its spin splittings have had only one test against measurement (Sakano et al., arXiv:1205.3005)."}, "notes": ["The bands, and so the gap, were made self-consistent with spin–orbit coupling, with no atom moved.", "The crystal has an inversion, which with time reversal keeps every level twofold, so no band's spins are split.", "Coordinates of k are in the reciprocal axes of the conventional cell.", "The remaining notes are on the crystal's structure and ground state.", "r²SCAN puts Cu's and Ag's filled d levels too high, so such a compound's gap is typically 0.6 to 1.1 eV too narrow, and can close.", "With spin–orbit coupling a gap in r²SCAN is usually too narrow, so it needn't be nearer the real one than the gap without."], "structure": {"cell": {"a": 3.835, "b": 13.128, "c": 10.079}, "sites": [["Pb", "4c", 0, 0.2353, 0.25], ["Cu", "4c", 0, 0.5355, 0.25], ["Sc", "4a", 0, 0, 0], ["Se", "4c", 0, 0.9183, 0.25], ["S", "8f", 0, 0.3714, 0.5595]], "relaxed_in": "r²SCAN", "starting_structure": "a calculated one from the Open Quantum Materials Database"}, "values": {"r²SCAN_gap_without_the_coupling_eV": 0.98, "r²SCAN_gap_with_the_coupling_eV": 0.76, "valence_top_at": "zone-boundary point k = (0, 1, 0)", "conduction_bottom_at": "near k = (0.39, 1, 0)", "valence_spin_splitting_meV": 0, "valence_spin_splitting_coefficient_α_eV_Å": 0, "conduction_spin_splitting_meV": 0, "conduction_spin_splitting_coefficient_α_eV_Å": 0}, "ground_state": {"method": "r²SCAN", "program": "dft", "energy_above_hull_meV_per_atom": 64, "magnetic_order": "none"}, "notes_on_the_results": {"notes": ["Without the coupling, neither edge is a threefold level that lies clear of the other bands, so no split-off energy is given."]}, "run_times": {"this_property": ["r²SCAN+SOC single point with band energies (12 atoms, 81 k-points, with a search for the band edges over many further k-points): 25 s on 16 vCPUs (Intel Xeon)."]}}